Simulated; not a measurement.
{"formula": "Lu6IrO12", "space_group": "R-3", "property": "Raman spectrum", "method": {"name": "harmonic modes at Γ, from force constants by displacements in r²SCAN", "program": "The DFT code, with our own scripts for the modes and their symmetries", "known_error": "In our tests on 11 magnets with a gap, ten of them with a U, half of 62 measured Raman lines were met within 1.2%, and nine in ten within 3.8%."}, "notes": ["Only a few kinds of bond are examined in naming a mode's motion, so it may also stretch others.", "At third order the DFT code takes a magnet only in a GGA without a U, whose gap is usually far too narrow, and the response may then be several times too large.", "The magnetic order has less symmetry than the atoms, and the modes are averaged over its domains, so any splitting that it causes is left out.", "Scattering by magnons is left out.", "The values leave out spin–orbit coupling.", "The remaining notes are on the crystal's structure and ground state.", "With spin–orbit coupling a gap in r²SCAN is usually too narrow, so it needn't be nearer the real one than the gap without.", "The magnetic orders were compared without spin–orbit coupling, which is strong on Ir, and can change which is lowest.", "r²SCAN can choose the wrong magnetic order, or give one to a crystal that really has none."], "caution": "The crystal's structure or ground state is in some doubt; see the notes after the results.", "values": {"lines_allowed_by_symmetry": 18, "strongest_line_cm-1": null, "strongest_line_percent_of_area": null, "strongest_line_efficiency_1e-9_per_cm_per_sr": null, "total_efficiency_1e-9_per_cm_per_sr": null, "lines": [{"frequency_cm-1": 83, "symmetry": "Eg", "kinetic_energy_and_motion": "Lu 94%"}, {"frequency_cm-1": 108, "symmetry": "Ag", "kinetic_energy_and_motion": "Lu 95%"}, {"frequency_cm-1": 117, "symmetry": "Eg", "kinetic_energy_and_motion": "Lu 97%"}, {"frequency_cm-1": 124, "symmetry": "Ag", "kinetic_energy_and_motion": "Lu 96%"}, {"frequency_cm-1": 156, "symmetry": "Ag", "kinetic_energy_and_motion": "Lu 89%"}, {"frequency_cm-1": 188, "symmetry": "Eg", "kinetic_energy_and_motion": "Lu 75%, O 25%"}, {"frequency_cm-1": 241, "symmetry": "Ag", "kinetic_energy_and_motion": "O 84%, Lu 16%"}, {"frequency_cm-1": 246, "symmetry": "Eg", "kinetic_energy_and_motion": "O 74%, Lu 26%"}, {"frequency_cm-1": 344, "symmetry": "Eg", "kinetic_energy_and_motion": "O 97%"}, {"frequency_cm-1": 360, "symmetry": "Ag", "kinetic_energy_and_motion": "O 100%"}, {"frequency_cm-1": 396, "symmetry": "Eg", "kinetic_energy_and_motion": "O 98%"}, {"frequency_cm-1": 400, "symmetry": "Ag", "kinetic_energy_and_motion": "O 99%"}, {"frequency_cm-1": 422, "symmetry": "Eg", "kinetic_energy_and_motion": "O 99%"}, {"frequency_cm-1": 488, "symmetry": "Ag", "kinetic_energy_and_motion": "O 99%"}, {"frequency_cm-1": 558, "symmetry": "Ag", "kinetic_energy_and_motion": "O 99%"}, {"frequency_cm-1": 581, "symmetry": "Eg", "kinetic_energy_and_motion": "O 100%; stretches Ir–O"}, {"frequency_cm-1": 659, "symmetry": "Eg", "kinetic_energy_and_motion": "O 99%"}, {"frequency_cm-1": 714, "symmetry": "Ag", "kinetic_energy_and_motion": "O 100%; stretches Ir–O"}], "optical_modes_by_where_symmetry_allows_them": {"Raman": "9Ag + 9Eg", "infrared": "9Au + 9Eu"}}, "structure": {"cell": {"a": 9.59, "c": 9.107}, "sites": [["Lu", "18f", 0.0408, 0.2541, 0.6431], ["Ir", "3a", 0, 0, 0], ["O", "18f", 0.0311, 0.2217, 0.399], ["O", "18f", 0.0381, 0.1879, 0.8871]], "relaxed_in": "r²SCAN", "starting_structure": "a guess, made by putting other elements into another crystal's structure, and relaxing or resizing it with learned potentials"}, "ground_state": {"method": "r²SCAN", "program": "dft", "energy_above_hull_meV_per_atom": 0, "magnetic_order": "antiferromagnetic"}, "notes_on_the_results": {"notes": ["The run for the Raman lines' strengths gave no result.", "A separate calculation of its harmonic spectrum, by frozen waves, found no imaginary mode at its own wavevectors.", "The remaining notes are on the crystal's structure and ground state.", "The ground state's band edges weren't searched for again with spin–orbit coupling, so its gap with that may be too wide.", "Without a U, the gap in r²SCAN of a compound with moments on an open d shell can be several times too narrow."]}, "run_times": {"this_property": ["r²SCAN finite-difference Γ-point phonons with their ground state (38 atoms, 60 k-points, spin-polarised): 4.1 h on 16 vCPUs (AMD EPYC).", "PBEsol single point (38 atoms, 24 k-points, spin-polarised): 18 s on 16 vCPUs (AMD EPYC).", "PBEsol DFPT Raman tensors and χ⁽²⁾ with their ground state, stopped by an error (38 atoms, 32 k-points, spin-polarised): 36 min on 16 vCPUs (AMD EPYC).", "Together these used 75 vCPU-hours."]}}